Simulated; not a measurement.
{"formula": "Ca11AlAs9", "space_group": "Iba2", "property": "electric field gradients and quadrupole couplings", "method": {"name": "r²SCAN", "program": "dft", "known_error": "In our tests on 74 crystals, 83 quadrupole couplings of various elements lay typically 10% from the measured ones, and within 25% four times in five, though small ones can be far off."}, "notes": ["The gradients are for atoms at rest. Vzz is the tensor's principal value of largest size. A coupling is the size of eQVzz/h, for the isotope's tabulated quadrupole moment Q (Stone, IAEA, INDC(NDS)-0833, 2021). A site's number counts its element's sites in the structure's order.", "The remaining notes are on the crystal's structure and ground state.", "The gap in r²SCAN is typically 20 to 30% too narrow, by our tests."], "caution": "Some of these results are doubtful; see the notes after them.", "values": {"sites": {"Ca1": {"Vzz_1e21_V_per_m2": -4.93, "asymmetry": 0.18, "isotope": "43Ca", "quadrupole_coupling_size_MHz": 4.86, "highest_NQR_line_MHz": 1.04}, "Ca2": {"Vzz_1e21_V_per_m2": -2.59, "asymmetry": 0.88, "isotope": "43Ca", "quadrupole_coupling_size_MHz": 2.55, "highest_NQR_line_MHz": 0.501}, "Ca3": {"Vzz_1e21_V_per_m2": -3.06, "asymmetry": 0.39, "isotope": "43Ca", "quadrupole_coupling_size_MHz": 3.02, "highest_NQR_line_MHz": 0.637}, "Ca4": {"Vzz_1e21_V_per_m2": -4.53, "asymmetry": 0.13, "isotope": "43Ca", "quadrupole_coupling_size_MHz": 4.47, "highest_NQR_line_MHz": 0.956}, "Ca5": {"Vzz_1e21_V_per_m2": -3.26, "asymmetry": 0.45, "isotope": "43Ca", "quadrupole_coupling_size_MHz": 3.22, "highest_NQR_line_MHz": 0.675}, "Ca6": {"Vzz_1e21_V_per_m2": -3.72, "asymmetry": 0.68, "isotope": "43Ca", "quadrupole_coupling_size_MHz": 3.67, "highest_NQR_line_MHz": 0.748}, "Al": {"Vzz_1e21_V_per_m2": -0.92, "asymmetry": 0.78, "isotope": "27Al", "quadrupole_coupling_size_MHz": 3.25, "highest_NQR_line_MHz": 0.891}, "As1": {"Vzz_1e21_V_per_m2": 8.28, "asymmetry": 0.08, "Vzz_axis": "along b", "isotope": "75As", "quadrupole_coupling_size_MHz": 62.3, "highest_NQR_line_MHz": 31.2}, "As2": {"Vzz_1e21_V_per_m2": 25.0, "asymmetry": 0.49, "Vzz_axis": "towards a neighbouring As", "isotope": "75As", "quadrupole_coupling_size_MHz": 188, "highest_NQR_line_MHz": 97.5}, "As3": {"Vzz_1e21_V_per_m2": 6.43, "asymmetry": 0.74, "Vzz_axis": "at 14° to its shortest bond (to Al)", "isotope": "75As", "quadrupole_coupling_size_MHz": 48.3, "highest_NQR_line_MHz": 26.3}, "As4": {"Vzz_1e21_V_per_m2": 11.0, "asymmetry": 0.4, "Vzz_axis": "towards a neighbouring Al", "isotope": "75As", "quadrupole_coupling_size_MHz": 82.7, "highest_NQR_line_MHz": 42.4}, "As5": {"Vzz_1e21_V_per_m2": 7.5, "asymmetry": 0.41, "Vzz_axis": "at 70° to its shortest bond (to Ca)", "isotope": "75As", "quadrupole_coupling_size_MHz": 56.4, "highest_NQR_line_MHz": 29.0}}}, "structure": {"cell": {"a": 11.09, "b": 11.91, "c": 15.69}, "sites": [["Ca", "4a", 0, 0, 0], ["Ca", "8c", 0.0789, 0.2767, 0.0235], ["Ca", "8c", 0.0949, 0.2742, 0.3411], ["Ca", "8c", 0.1564, 0.1805, 0.6807], ["Ca", "8c", 0.1812, 0.4482, 0.5554], ["Ca", "8c", 0.1835, 0.4477, 0.8109], ["Al", "4a", 0, 0, 0.2815], ["As", "4b", 0, 0.5, 0.4318], ["As", "8c", 0.0327, 0.3994, 0.1848], ["As", "8c", 0.1298, 0.1145, 0.1815], ["As", "8c", 0.1377, 0.1322, 0.8651], ["As", "8c", 0.1718, 0.1788, 0.5018]], "relaxed_in": "r²SCAN", "starting_structure": "a guess, made by putting other elements into another crystal's structure, and relaxing or resizing it with learned potentials"}, "ground_state": {"method": "r²SCAN", "program": "dft", "energy_above_hull_meV_per_atom": 0, "magnetic_order": "none"}, "notes_on_the_results": {"notes": ["By Löwdin's projections, As1's p orbital along the axis of Vzz holds 1.39 electrons, and the two across it 1.45 each on average; As2's p orbital along the axis of Vzz holds 1.00 electrons, and the two across it 1.48 each on average; As4's p orbital along the axis of Vzz holds 1.23 electrons, and the two across it 1.45 each on average. These counts move charge from anions to cations, so they compare only between sites with like neighbours, and to about 0.03 electron. In our tests such counts followed large changes of a gradient, but not always those of about 10%.", "Where the asymmetry is near 1, Vzz's sign and axis say little."]}, "run_times": {"this_property": ["r²SCAN single point with electric field gradients (42 atoms, 48 k-points): 44 s on 16 vCPUs (Intel Xeon).", "r²SCAN single point (42 atoms, 48 k-points): 89 s on 16 vCPUs (Intel Xeon).", "Together these used 35 vCPU-minutes."]}}